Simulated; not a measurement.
{"formula": "TiO2", "space_group": "Pnma", "property": "spin–orbit splittings at the band edges", "method": {"name": "r²SCAN with spin–orbit coupling", "program": "dft", "known_error": "In our tests on 11 semiconductors with no atom heavier than tellurium, r²SCAN's split-off energies were typically 5% under the measured ones (in Carrier and Wei, arXiv:cond-mat/0403409), while its gaps are usually too narrow, and its spin splittings have had only one test against measurement (Sakano et al., arXiv:1205.3005)."}, "notes": ["The bands, and so the gap, were made self-consistent with spin–orbit coupling, with no atom moved.", "The crystal has an inversion, which with time reversal keeps every level twofold, so no band's spins are split.", "Coordinates of k are in the reciprocal axes of the conventional cell.", "The remaining notes are on the crystal's structure and ground state.", "A crystal with this formula and space group has been made, but this one began from another, predicted structure, and needn't have the same arrangement of atoms.", "In a wide-gap oxide of Ti, V, Nb, Ta, Mo or W, the gap in r²SCAN is typically 0 to 15% below the measured edge of absorption, by our tests."], "caution": "The crystal's structure or ground state is in some doubt; see the notes after the results.", "values": {"r²SCAN_gap_without_the_coupling_eV": 3.56, "r²SCAN_gap_with_the_coupling_eV": 3.56, "valence_top_at": "near k = (0, 0.33, 0)", "conduction_bottom_at": "Γ", "valence_spin_splitting_meV": 0, "valence_spin_splitting_coefficient_α_eV_Å": 0, "conduction_spin_splitting_meV": 0, "conduction_spin_splitting_coefficient_α_eV_Å": 0}, "measured": ["Measured on TiO2 (tetragonal): band gap 3.05 eV.", "Measured on TiO2 (TiO2(B)): band gap 3.0 eV (n-type).", "Measured on TiO2 (phase not stated): band gap 3.0 eV (bulk)."], "structure": {"cell": {"a": 5.857, "b": 3.723, "c": 9.036}, "sites": [["Ti", "4c", 0.0061, 0.25, 0.1356], ["O", "4c", 0.5359, 0.25, 0.5829], ["O", "4c", 0.2736, 0.25, 0.2265]], "relaxed_in": "r²SCAN", "starting_structure": "a calculated one from the Open Quantum Materials Database"}, "ground_state": {"method": "r²SCAN", "program": "dft", "energy_above_hull_meV_per_atom": 67, "magnetic_order": "none"}, "notes_on_the_results": {"notes": ["Without the coupling, neither edge is a threefold level that lies clear of the other bands, so no split-off energy is given.", "The remaining notes are on the crystal's structure and ground state.", "The crystal's relaxation moved far from the starting structure.", "The crystal lies 67 meV per atom above another structure of this formula, a measured one (COD 7206075) in space group I4_1/amd."]}, "run_times": {"this_property": ["r²SCAN+SOC single point with band energies (12 atoms, 48 k-points, with a search for the band edges over many further k-points): 9 s on 16 vCPUs (AMD EPYC)."]}}